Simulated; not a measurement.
{"material": "amorphous SiO₂/largely crystalline HfO₂ with an oxide layer of 50% Al and 50% In", "family": "dipole layers between amorphous silica and largely crystalline hafnia", "design": {"dopant": "Al", "codopant": "In", "share": 50}, "added_cations_1e14_per_cm2": {"Al": 3.63, "In": 3.63}, "method": "Learned potentials made this structure. NEP89 quenched the two films, and PET-MAD relaxed them, and then, with every mass set to 25 u, melted the middle of the stack at 5000 K, held it at 3200 K for 4.5 ps, cooled it to 1400 K in 9 ps and then to 100 K, and relaxed it. r²SCAN at 500 eV (PAW, Γ point, dipole correction) then relaxed it for up to 12 steps, towards 0.12 eV/Å. Atoms tagged 0 stayed where the potentials put them, and those tagged 2 moved as one body. The undoped stacks' and crystalline oxides' values were calculated beforehand in the DFT code, with the same PAW files. A threshold shift is the vacuum step of a blank, which is the same stack with a layer of HfO₂, less this stack's.", "check_against_measurements": "This method missed its check: for six elements, differences between mean shifts were 0.32 V off, where 0.25 was allowed and predicting no change gives 0.44. That supports a large change's direction, and not its size. The other quantities are unchecked. Measured with Al alone, in other stacks: +40 mV for each 10¹⁴/cm² (Suarez-Segovia et al., IEEE Electron Device Letters), and +0.12 V for 0.56 nm of its oxide (Zheng et al., IEEE Transactions on Electron Devices, 2022). No measured shift was compared for In.", "limits": "There is no silicon channel, gate metal or fixed charge, and the layer was put at the interface by hand. The potentials have no explicit long-range electrostatics. PET-MAD's energies favour large dipoles more than r²SCAN's do, so it probably exaggerates differences between layers. The slab's free faces can set its gap. The melt's height is fixed by an assumed volume for each oxide, which the added thickness mostly repeats.", "note": "This is one small glass. Its step scatters from glass to glass by 0.6 to 1.2 V, depending on the layer, so only the mean of many is a prediction. A state's shares are as the DFT code divides it among the atoms, and another division would give other shares.", "zero_of_the_shifts": "The blank only adds HfO₂ to HfO₂, which should shift nothing, yet its vacuum step lies 0.26 ± 0.05 V from that of the stack with no layer, for an unknown cause. So the zero of these shifts is unsure by about that much, and those from the blank were mostly more negative than the measured ones.", "threshold_shift_of_all_cells_V": {"mean": 0.037, "standard_error": 0.075, "cells": 128, "mean_from_the_stack_with_no_layer": 0.302}, "r2SCAN": {"vacuum_step_hafnia_less_silica_eV": -0.911, "slab_gap_eV": 2.959, "highest_filled_state_shares": {"Si": 0.0, "O": 0.95, "Hf": 0.04, "Al": 0.01, "In": 0.0}, "lowest_empty_state_shares": {"Si": 0.02, "O": 0.54, "Hf": 0.02, "Al": 0.03, "In": 0.39}, "threshold_shift_V": -0.955, "largest_force_left_eV_per_angstrom": 0.057, "dopants": {"Al": {"effective_coordination_number": 3.93, "oxygen_bond_angstrom": 1.771, "share_of_its_oxygens_on_Si": 0.31, "share_of_its_oxygens_on_Hf": 0.62}, "In": {"effective_coordination_number": 4.72, "oxygen_bond_angstrom": 2.123, "share_of_its_oxygens_on_Si": 0.18, "share_of_its_oxygens_on_Hf": 0.71}}, "Si_O_Si_bridges": 44, "oxygens_on_one_Si": 8, "O_O_bonds": 0}, "structure_from_the_learned_potentials": {"cell_angstrom": [10.5, 10.5, 29.0], "elements": "Si O O O O Si O Si O O O O O O O O Si O O O O Si Si O Si Si Si Si O O O O O O O O O Si O O O Si Si O O O Si O Si Si Si Si O O Si O O O O O O O Si Si O O Si Si O Si O O O O O O O Hf O O O O O O Hf Hf Hf Hf Hf Hf Hf O O Hf Hf Hf Hf Hf Hf Hf Hf Hf Hf O O O O O Hf O O O Hf O O Hf O O O O O O O O O O O O O Hf O O Hf O O O O O Hf O O O O O O Al Al O O O O In In O Al O In O O O Al In O O", "tags": "00000110011001011111111110001000100000011011111001110100100101001111111022111212111212111222212111111221221221112122111222122212221122221112211211111111111111111111", "positions_angstrom": [[9.438, 1.567, 7.421], [3.667, 6.087, 7.58], [10.252, 8.343, 5.8], [7.912, 2.169, 7.574], [0.241, 3.894, 8.702], [1.462, 7.333, 10.974], [9.196, 3.727, 15.062], [0.986, 3.529, 7.329], [6.335, 0.138, 7.335], [5.01, 4.653, 12.427], [4.638, 10.314, 10.738], [3.45, 8.221, 9.104], [4.907, 9.695, 5.444], [1.046, 2.038, 10.963], [9.073, 8.654, 8.3], [2.997, 2.984, 12.198], [0.152, 5.163, 12.542], [7.226, 0.396, 11.364], [1.512, 6.125, 9.848], [4.216, 9.524, 13.241], [2.66, 8.328, 11.502], [6.429, 7.122, 10.687], [8.168, 2.907, 13.937], [1.353, 6.417, 12.413], [0.103, 5.247, 9.584], [6.342, 1.71, 7.691], [2.511, 9.424, 8.514], [1.383, 8.343, 6.004], [8.856, 9.811, 13.368], [2.467, 2.821, 7.451], [5.47, 8.047, 7.384], [5.261, 2.635, 6.874], [7.517, 3.837, 12.835], [9.355, 0.16, 6.64], [1.267, 4.969, 6.655], [10.402, 2.577, 6.565], [9.43, 6.233, 9.04], [3.481, 10.419, 5.855], [10.253, 1.352, 8.815], [1.675, 10.265, 9.633], [5.542, 6.545, 9.44], [2.72, 5.62, 6.334], [4.497, 3.136, 12.71], [10.104, 4.875, 11.071], [5.963, 1.677, 9.302], [5.352, 7.954, 11.544], [1.516, 2.434, 12.474], [7.583, 8.795, 6.055], [6.082, 9.27, 6.52], [5.808, 0.995, 10.777], [4.203, 9.07, 11.724], [9.204, 7.742, 9.606], [2.229, 6.995, 5.57], [9.824, 0.134, 11.075], [9.071, 9.065, 6.711], [2.196, 9.582, 5.285], [0.758, 3.778, 13.068], [1.453, 8.596, 7.61], [3.56, 4.339, 5.667], [7.757, 7.972, 10.29], [3.37, 10.364, 7.496], [0.011, 8.02, 10.616], [4.518, 7.212, 8.393], [3.714, 2.834, 6.354], [8.934, 1.801, 13.011], [9.656, 5.881, 13.54], [8.636, 0.379, 12.175], [6.521, 5.117, 12.826], [1.375, 1.207, 13.477], [0.469, 0.791, 10.131], [5.393, 2.108, 11.846], [3.457, 1.497, 5.424], [0.231, 9.699, 21.688], [3.735, 1.925, 21.896], [2.48, 3.99, 17.596], [7.225, 1.277, 17.411], [5.762, 3.126, 20.102], [7.234, 0.452, 23.277], [9.021, 8.279, 20.027], [7.23, 9.698, 21.69], [7.657, 3.715, 18.098], [7.862, 8.823, 17.605], [4.89, 5.399, 19.279], [5.482, 6.859, 23.708], [4.757, 7.14, 18.274], [3.733, 0.451, 23.276], [7.255, 1.788, 19.354], [7.24, 9.176, 19.481], [2.002, 8.732, 17.104], [1.982, 8.29, 22.173], [8.983, 3.043, 22.192], [8.981, 4.417, 23.662], [1.984, 1.602, 23.712], [9.111, 7.005, 18.224], [5.483, 8.289, 22.173], [8.673, 2.513, 16.728], [1.919, 1.913, 17.634], [4.968, 1.984, 15.948], [10.459, 4.081, 19.484], [3.902, 3.63, 19.193], [3.849, 10.093, 19.631], [7.232, 5.709, 23.287], [3.732, 5.71, 23.287], [5.302, 8.41, 19.979], [8.982, 6.858, 23.708], [5.481, 9.664, 23.64], [3.281, 1.468, 19.074], [1.98, 4.417, 23.662], [5.483, 3.041, 22.193], [8.998, 5.573, 19.738], [5.595, 6.658, 16.672], [5.882, 0.32, 19.566], [0.232, 5.708, 23.286], [1.029, 5.829, 15.507], [3.73, 4.449, 21.708], [0.233, 0.452, 23.276], [0.135, 5.449, 17.954], [5.423, 0.058, 15.674], [7.2, 2.303, 15.083], [0.231, 4.45, 21.706], [5.482, 4.417, 23.661], [7.233, 4.451, 21.707], [7.017, 6.843, 18.898], [0.233, 1.928, 21.897], [8.985, 9.662, 23.641], [1.981, 6.858, 23.706], [1.24, 0.029, 17.852], [3.732, 7.173, 21.891], [0.231, 7.172, 21.889], [8.983, 8.288, 22.173], [8.876, 2.982, 20.147], [8.579, 6.415, 16.215], [1.984, 3.041, 22.193], [8.983, 1.601, 23.715], [7.232, 7.172, 21.89], [7.234, 1.927, 21.898], [8.628, 0.297, 19.536], [3.898, 9.116, 17.884], [7.049, 4.945, 19.608], [5.485, 1.602, 23.715], [1.983, 9.664, 23.641], [1.852, 3.418, 20.005], [0.226, 8.15, 17.933], [3.728, 9.698, 21.688], [2.721, 6.814, 17.675], [1.706, 5.482, 17.146], [9.738, 5.491, 15.223], [6.622, 5.791, 14.239], [10.428, 2.691, 17.832], [2.085, 9.013, 19.982], [4.914, 3.034, 17.602], [0.077, 9.742, 19.499], [7.509, 10.084, 15.959], [3.454, 8.171, 15.401], [4.879, 9.11, 14.805], [9.328, 0.721, 15.923], [0.037, 0.028, 14.399], [4.61, 2.902, 14.281], [0.97, 8.891, 15.25], [6.572, 8.466, 14.925], [6.896, 6.846, 15.549], [1.957, 7.349, 14.265], [7.053, 5.954, 11.564], [3.011, 1.482, 16.13]]}, "structure_after_r2SCAN": {"cell_angstrom": [10.5, 10.5, 29.0], "elements": "Si O O O O Si O Si O O O O O O O O Si O O O O Si Si O Si Si Si Si O O O O O O O O O Si O O O Si Si O O O Si O Si Si Si Si O O Si O O O O O O O Si Si O O Si Si O Si O O O O O O O Hf O O O O O O Hf Hf Hf Hf Hf Hf Hf O O Hf Hf Hf Hf Hf Hf Hf Hf Hf Hf O O O O O Hf O O O Hf O O Hf O O O O O O O O O O O O O Hf O O Hf O O O O O Hf O O O O O O Al Al O O O O In In O Al O In O O O Al In O O", "tags": "00000110011001011111111110001000100000011011111001110100100101001111111022111212111212111222212111111221221221112122111222122212221122221112211211111111111111111111", "positions_angstrom": [[9.438, 1.567, 7.421], [3.667, 6.087, 7.58], [10.252, 8.343, 5.8], [7.912, 2.169, 7.574], [0.241, 3.894, 8.702], [1.383, 7.217, 11.03], [8.986, 3.384, 15.045], [0.986, 3.529, 7.329], [6.335, 0.138, 7.335], [4.873, 4.406, 12.411], [4.526, 10.171, 10.741], [3.45, 8.221, 9.104], [4.907, 9.695, 5.444], [0.884, 1.899, 11.038], [9.073, 8.654, 8.3], [2.831, 2.742, 12.29], [-0.018, 4.997, 12.542], [7.096, 0.187, 11.291], [1.467, 6.033, 9.9], [4.111, 9.327, 13.276], [2.612, 8.162, 11.494], [6.394, 7.008, 10.713], [7.946, 2.603, 13.921], [1.174, 6.269, 12.444], [0.051, 5.208, 9.603], [6.342, 1.71, 7.691], [2.511, 9.424, 8.514], [1.383, 8.343, 6.004], [8.79, 9.471, 13.167], [2.467, 2.821, 7.451], [5.47, 8.047, 7.384], [5.261, 2.635, 6.874], [7.372, 3.579, 12.804], [9.355, 0.16, 6.64], [1.267, 4.969, 6.655], [10.402, 2.577, 6.565], [9.43, 6.233, 9.04], [3.481, 10.419, 5.855], [10.253, 1.352, 8.815], [1.637, 10.223, 9.634], [5.53, 6.509, 9.423], [2.72, 5.62, 6.334], [4.345, 2.905, 12.747], [9.979, 4.772, 11.048], [5.898, 1.605, 9.302], [5.323, 7.841, 11.572], [1.333, 2.24, 12.559], [7.583, 8.795, 6.055], [6.082, 9.27, 6.52], [5.7, 0.849, 10.75], [4.131, 8.92, 11.746], [9.18, 7.726, 9.611], [2.229, 6.995, 5.57], [9.673, -0.007, 10.935], [9.071, 9.065, 6.711], [2.196, 9.582, 5.285], [0.594, 3.622, 13.083], [1.453, 8.596, 7.61], [3.56, 4.339, 5.667], [7.735, 7.85, 10.324], [3.37, 10.364, 7.496], [-0.027, 7.963, 10.644], [4.518, 7.212, 8.393], [3.714, 2.834, 6.354], [8.727, 1.5, 13.011], [9.475, 5.659, 13.568], [8.514, 0.129, 12.085], [6.387, 4.871, 12.786], [1.103, 1.02, 13.555], [0.383, 0.692, 10.123], [5.258, 1.895, 11.878], [3.457, 1.497, 5.424], [-0.071, 9.112, 21.722], [3.433, 1.339, 21.93], [2.212, 3.528, 17.665], [7.024, 0.846, 17.426], [5.478, 2.584, 20.13], [6.932, -0.134, 23.311], [8.738, 7.733, 20.066], [6.928, 9.112, 21.724], [7.404, 3.269, 18.122], [7.567, 8.324, 17.654], [4.604, 4.891, 19.314], [5.18, 6.273, 23.742], [4.486, 6.626, 18.295], [3.431, -0.135, 23.31], [6.985, 1.249, 19.374], [6.941, 8.618, 19.534], [1.721, 8.286, 17.176], [1.68, 7.704, 22.207], [8.681, 2.457, 22.226], [8.678, 3.831, 23.696], [1.681, 1.016, 23.746], [8.844, 6.483, 18.28], [5.18, 7.703, 22.206], [8.396, 2.138, 16.706], [1.627, 1.438, 17.672], [4.652, 1.617, 15.941], [10.151, 3.552, 19.52], [3.619, 3.117, 19.238], [3.572, 9.589, 19.674], [6.929, 5.123, 23.321], [3.43, 5.123, 23.32], [4.995, 7.87, 20.02], [8.679, 6.272, 23.742], [5.179, 9.077, 23.674], [3.028, 0.964, 19.085], [1.678, 3.831, 23.695], [5.181, 2.455, 22.227], [8.703, 5.042, 19.808], [5.331, 6.175, 16.682], [5.616, -0.22, 19.573], [-0.07, 5.122, 23.32], [0.77, 5.436, 15.577], [3.428, 3.863, 21.741], [-0.069, -0.134, 23.31], [-0.13, 4.964, 18.03], [5.171, -0.296, 15.752], [6.963, 2.003, 15.064], [-0.071, 3.864, 21.74], [5.18, 3.831, 23.695], [6.93, 3.865, 21.74], [6.738, 6.337, 18.937], [-0.07, 1.341, 21.931], [8.683, 9.076, 23.675], [1.679, 6.272, 23.74], [0.952, -0.433, 17.903], [3.43, 6.587, 21.925], [-0.071, 6.586, 21.923], [8.68, 7.702, 22.207], [8.589, 2.428, 20.173], [8.325, 5.987, 16.252], [1.682, 2.455, 22.226], [8.681, 1.015, 23.748], [6.93, 6.586, 21.924], [6.932, 1.341, 21.932], [8.331, -0.251, 19.591], [3.633, 8.631, 17.93], [6.758, 4.431, 19.655], [5.183, 1.016, 23.749], [1.681, 9.078, 23.675], [1.536, 2.84, 20.029], [-0.062, 7.66, 17.963], [3.425, 9.111, 21.722], [2.455, 6.348, 17.692], [1.428, 5.017, 17.208], [9.493, 5.132, 15.218], [6.474, 5.498, 14.22], [10.152, 2.235, 17.812], [1.792, 8.504, 19.966], [4.658, 2.572, 17.632], [-0.221, 9.227, 19.543], [7.256, 9.666, 16.08], [3.225, 7.825, 15.412], [4.646, 8.778, 14.845], [9.04, 0.326, 15.884], [-0.18, -0.313, 14.395], [4.42, 2.676, 14.323], [0.709, 8.54, 15.315], [6.323, 8.097, 15.006], [6.651, 6.464, 15.607], [1.696, 6.976, 14.381], [6.922, 5.765, 11.557], [2.712, 1.095, 16.133]]}, "run_times": ["melt and quench of 2 cells with the learned potential PET-MAD, 64 runs (164 atoms): 1,983 to 5,738 s each on 4 vCPUs (AMD EPYC, Intel Xeon).", "r²SCAN relaxation, 128 runs (164 atoms): 97 to 1,461 s each on 16 vCPUs (AMD EPYC, Intel Xeon).", "HSE06 single point, 4 runs (164 atoms): 412 to 609 s each on 16 vCPUs (AMD EPYC)."]}